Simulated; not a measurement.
{"formula": "Ba2LaCr2TaO8", "space_group": "P4/mmm", "property": "refractive index and optical absorption", "method": {"name": "r²SCAN+U by independent particles, moved to HSE06's gap, without excitons, local fields, phonons or spin–orbit coupling", "program": "dft", "known_error": "We have no test on magnets, and in our tests on 54 other crystals with direct gaps over 1.2 eV, it missed the refractive index measured below the gap by 3% on average."}, "notes": ["HSE06 can hold up moments and open a false gap in a compound that is really a metal, as many with one d electron or a mixed valence are.", "The onsets share the error of HSE06's gap. In our tests on 44 magnetic insulators of 3d metals, HSE06 missed the measured gap, mostly an edge of absorption, by 0.7 eV on average, and was usually too wide.", "The remaining notes are on the crystal's structure and ground state.", "In our tests on oxides, the gap in r²SCAN with a U missed measured ones by 0.5 eV on average, and was about as often too wide as too narrow.", "r²SCAN+U can choose the wrong magnetic order, or give one to a crystal that really has none."], "caution": "Some of these results are doubtful; see the notes after them.", "values": {"refractive_index_at_long_wavelengths": 2.23, "electronic_permittivity": 4.98, "refractive_index_at_589_nm": 2.34, "refractive_index_at_589_nm_by_polarisation": {"across c": 2.26, "along c": 2.48}, "birefringence_at_long_wavelengths": 0.141, "birefringence_at_589_nm": 0.225, "abbe_number": null, "onset_of_direct_absorption_at_1_per_μm_eV": 3.09, "onset_above_band_gap_eV": 2.01, "onset_of_direct_absorption_at_10_per_μm_eV": 3.34, "direct_absorption_at_589_nm_per_μm": 0.017, "efficiency_of_an_ideal_solar_cell_0.5_μm_thick_by_direct_absorption_percent": 1.4}, "structure": {"cell": {"a": 4.01, "c": 11.909}, "sites": [["Ba", "2g", 0, 0, 0.3072], ["La", "1a", 0, 0, 0], ["Cr", "2h", 0.5, 0.5, 0.1409], ["Ta", "1d", 0.5, 0.5, 0.5], ["O", "2e", 0, 0.5, 0.5], ["O", "2h", 0.5, 0.5, 0.3355], ["O", "4i", 0, 0.5, 0.135]], "relaxed_in": "r²SCAN+U (U = 1 eV on Cr)", "starting_structure": "a calculated one from the Open Quantum Materials Database"}, "ground_state": {"method": "r²SCAN+U", "program": "dft", "energy_above_hull_meV_per_atom": 34, "magnetic_order": "antiferromagnetic"}, "notes_on_the_results": {"notes": ["Every transition is moved up by 0.74 eV, which makes the least direct gap 1.08 eV, as in HSE06. That is also its band gap.", "The transition across r²SCAN+U's least direct gap is forbidden or nearly so: its Kane energy 2|p|²/m is under 0.01 eV. The first transition at that point whose mean Kane energy is 1 eV or more lies 2.02 eV higher.", "Direct absorption that is under 1 per μm, but can still matter in a thick piece, begins at the least direct gap of 1.08 eV.", "Some polarisation reaches 1 per μm at 3.08 eV, and at 3.42 eV all of them do, a spread of 0.34 eV. By axis, it is first reached at 3.42 eV across c and 3.08 eV along c.", "Up to 8 eV, the mean ε₂, smoothed by 0.1 eV, has 5 peaks, of which the lowest in energy and the most prominent are 4.0 at 3.9 eV, 2.6 at 5.4 eV, 5.0 at 6.3 eV and 5.2 at 7.6 eV.", "Light of 589 nm lies above the direct gap, so the index there is the real part of a complex one, which we haven't tested and which can change fast with the wavelength. The mean index rises by 0.1007 from 656 to 486 nm, for an Abbe number of 13.3, which doesn't count, since the crystal absorbs at or near those wavelengths.", "Sunlight (AM1.5G) offers 44.6 mA/cm² above the band gap of 1.08 eV, of which a film 500 nm thick on a mirror, with no reflection at its front, absorbs 2.2. With only the radiative loss of a perfect absorber with that gap, a film's efficiency would be 1.4%. That is as uncertain as the absorption near the edge.", "The shift exceeds the gap that it corrects, so the strength of the absorption near the edge is uncertain. Where that absorption is strong, the index is uncertain too, even at long wavelengths. In a magnet one shift for all transitions is crude, and those within an ion's own shell, which colour many such crystals, are missing. r²SCAN+U misplaces the f levels of La, so the transitions from or to them are unreliable.", "The remaining notes are on the crystal's structure and ground state.", "The lowest calculated mixture of competing phases rests on the fitted energy of Cr, with which that metal's compounds are usually off by 0.1 eV for each of its atoms, and seldom by over 0.3. Alloys and other metal-rich compounds of Cr are left out in r²SCAN+U, and one of them might lower the mixture."]}, "run_times": {"this_property": ["HSE06 single point with band energies (28 atoms, 18 k-points, bands at 4 k-points, spin-polarised): 56 s on 16 vCPUs (AMD EPYC).", "r²SCAN+U single point with independent-particle optics (28 atoms, 100 k-points, 50-point k-mesh for the optics, 277 bands, k·p interpolation between the k-points, spin-polarised): 1.7 min on 16 vCPUs (AMD EPYC).", "r²SCAN+U single point with independent-particle optics (28 atoms, 100 k-points, 1 k-point for the optics, 107 empty bands, spin-polarised): 50 s on 16 vCPUs (AMD EPYC).", "Together these used 55 vCPU-minutes."]}}